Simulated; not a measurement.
{"formula": "Rb2GeOSeS", "space_group": "C2/m", "property": "refractive index and optical absorption", "method": {"name": "r²SCAN+rVV10 by independent particles, moved to HSE06's gap, without excitons, local fields, phonons or spin–orbit coupling", "program": "dft", "known_error": "In our tests on 54 crystals with direct gaps over 1.2 eV, it missed the refractive index measured below the gap by 3% on average, while Abbe numbers were about a quarter too high, and absorption near the edge was often only half the measured."}, "notes": ["The onsets share the error of HSE06's gap. In our tests on 150 semiconductors to which it gave 1 to 4 eV, HSE06 missed the measured gap by 0.3 eV on average, and was up to about 1 eV too narrow in ionic ones.", "The remaining notes are on the crystal's structure and ground state.", "The gap in r²SCAN+rVV10 is typically 20 to 30% too narrow, by our tests."], "values": {"refractive_index_at_long_wavelengths": 1.87, "electronic_permittivity": 3.51, "refractive_index_at_589_nm": 1.93, "refractive_index_at_589_nm_by_polarisation": {"along b": 1.79, "at 63° from c": 1.9, "at 24° from a": 2.09}, "birefringence_at_long_wavelengths": 0.251, "birefringence_at_589_nm": 0.295, "abbe_number": 21, "onset_of_direct_absorption_at_1_per_μm_eV": 3.86, "onset_above_band_gap_eV": 0.31, "onset_of_direct_absorption_at_10_per_μm_eV": 4.53, "direct_absorption_at_589_nm_per_μm": 0, "efficiency_of_an_ideal_solar_cell_0.5_μm_thick_by_direct_absorption_percent": 0.2}, "structure": {"cell": {"a": 13.493, "b": 6.695, "c": 9.654, "beta": 129.08}, "sites": [["Rb", "4i", 0.0697, 0, 0.3324], ["Rb", "4i", 0.2686, 0, 0.1641], ["Ge", "4i", 0.3934, 0, 0.832], ["O", "4g", 0, 0.308, 0], ["Se", "4i", 0.403, 0, 0.6041], ["S", "4i", 0.2097, 0, 0.7704]], "relaxed_in": "r²SCAN+rVV10", "starting_structure": "a calculated one from the Open Quantum Materials Database"}, "ground_state": {"method": "r²SCAN+rVV10", "program": "dft", "energy_above_hull_meV_per_atom": 27, "magnetic_order": "none"}, "notes_on_the_results": {"notes": ["Every transition is moved up by 0.67 eV, which makes the least direct gap 3.77 eV, as in HSE06. The band gap in HSE06 is 3.55 eV, and without phonons nothing is absorbed between the two.", "The transition across r²SCAN+rVV10's least direct gap, at Γ, is forbidden or nearly so: its Kane energy 2|p|²/m is under 0.01 eV. The first transition at that point whose mean Kane energy is 1 eV or more lies 0.03 eV higher.", "Some polarisation reaches 1 per μm at 3.81 eV, and at 4.10 eV all of them do, a spread of 0.30 eV. The first polarisation lies at 19° from a and the last at 26° from c, 84° apart.", "Up to 11 eV, the mean ε₂, smoothed by 0.1 eV, has peaks of 4.1 at 5.4 eV, 5.3 at 7.5 eV and 4.5 at 9.3 eV."]}, "run_times": {"this_property": ["HSE06 single point with band energies (12 atoms, 36 k-points, bands at 3 k-points): 32 s on 16 vCPUs (Intel Xeon).", "r²SCAN+rVV10 single point with independent-particle optics (12 atoms, 60 k-points, 121 bands, k·p interpolation between the k-points): 2.0 min on 4 vCPUs (Intel Xeon).", "r²SCAN+rVV10 single point with independent-particle optics (12 atoms, 60 k-points, 1 k-point for the optics, 26 empty bands): 58 s on 4 vCPUs (Intel Xeon).", "Together these used 20 vCPU-minutes."]}}